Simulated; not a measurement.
{"formula": "Cu2MnSiS4", "space_group": "I-42m", "property": "phonon spectrum", "method": {"name": "harmonic phonons by finite displacements in r²SCAN", "program": "The DFT code for the forces and phonopy 4.13 for the interpolation, with our own scripts for the force constants and sums", "known_error": "In our tests of r²SCAN on magnetic insulators, mostly with a U, the highest optical frequency at Γ, without any longitudinal shift, was typically 1% from the measured one and at worst 35% (17 crystals), and the entropy, which lacks the spins' part, up to 22% too low (4)."}, "notes": ["The force constants are from frozen waves at 6 distinct wavevectors, on a superlattice that is at least 10 Å across.", "Its magnetic state has less symmetry than its space group, as has any distortion that comes with it, which can split modes, and where it makes two kinds of one named point, the softer is listed.", "The LO–TO splitting is from Born charges and ε∞ found by perturbation theory with PBEsol+U, on the crystal as relaxed in PBEsol+U, with a U of 3.9 eV on Mn, so the longitudinal modes and the highest frequency are less sure than the rest.", "The optical frequencies at Γ are without the shift of the longitudinal modes.", "The sums over the modes are given whether or not the crystal survives to each temperature, and leave out anharmonicity, thermal expansion and the spins' part.", "An instability between the calculated wavevectors could be missed, as could a weak one to a uniform strain.", "The Debye temperature is that of a Debye spectrum with the same mean frequency, and can lie far from the usual one, which rests on the sound waves.", "The dispersion's lines are in the reciprocal axes of the conventional cell, and run from Γ up to the wave that doubles the primitive cell. A point with * is interpolated, which is least sure for the lowest branches, and can make a real mode imaginary. At ζ = 0 the longitudinal modes have their shift for that direction. The moments make some equivalent directions unlike. Each line is only one of those, and its indices don't say which.", "Wavevectors q are in the reciprocal axes of the conventional cell.", "The remaining notes are on the crystal's structure and ground state.", "r²SCAN can choose the wrong magnetic order, or give one to a crystal that really has none."], "caution": "The crystal's structure or ground state is in some doubt; see the notes after the results.", "structure": {"cell": {"a": 5.349, "c": 10.263}, "sites": [["Cu", "4d", 0, 0.5, 0.25], ["Mn", "2a", 0, 0, 0], ["Si", "2b", 0, 0, 0.5], ["S", "8i", 0.2277, 0.2277, 0.3753]], "relaxed_in": "r²SCAN", "starting_structure": "a calculated one from the Alexandria database"}, "values": {"has_imaginary_modes": false, "highest_frequency_cm-1": 526, "optical_frequencies_at_gamma_cm-1": [77, 77, 85, 116, 116, 116, 180, 209, 209, 283, 283, 284, 290, 290, 294, 316, 324, 382, 484, 484, 497], "highest_longitudinal_frequency_at_gamma_cm-1": 524, "frequencies_at_zone_boundary_cm-1": {"q = (1/2, 1/2, 0)": [58, 71, 74, 75, 78, 86, 103, 104, 144, 199, 209, 216, 252, 276, 279, 283, 296, 309, 312, 321, 385, 493, 499, 513], "q = (1/2, 0, 1/2)": [63, 67, 77, 80, 96, 105, 107, 134, 149, 186, 198, 210, 258, 270, 272, 292, 297, 303, 312, 328, 383, 493, 493, 512], "q = (0, 0, 1)": [69, 69, 73, 80, 80, 103, 106, 106, 120, 191, 219, 219, 276, 276, 282, 284, 288, 288, 316, 318, 380, 490, 490, 526]}, "dispersion_cm-1": {"(ζ, 0, 0)": {"ζ = 0": [0, 0, 0, 77, 78, 85, 115, 115, 116, 180, 209, 215, 283, 284, 285, 290, 294, 303, 316, 324, 382, 484, 497, 509], "ζ = 1/4*": [42, 51, 73, 73, 85, 93, 112, 117, 124, 185, 205, 209, 271, 273, 280, 292, 293, 311, 314, 327, 382, 487, 495, 510], "ζ = 1/2*": [64, 69, 79, 80, 95, 105, 106, 134, 148, 190, 193, 209, 260, 265, 274, 294, 296, 304, 312, 327, 383, 491, 500, 508], "ζ = 3/4*": [67, 73, 74, 82, 91, 105, 105, 118, 132, 192, 213, 216, 263, 270, 280, 289, 290, 298, 312, 321, 381, 491, 498, 515], "ζ = 1": [69, 69, 73, 80, 80, 103, 106, 106, 120, 191, 219, 219, 276, 276, 282, 284, 288, 288, 316, 318, 380, 490, 490, 526]}, "(ζ, ζ, 0)": {"ζ = 0": [0, 0, 0, 77, 78, 85, 115, 115, 116, 180, 209, 215, 283, 284, 285, 290, 294, 303, 316, 324, 382, 484, 497, 509], "ζ = 1/8*": [28, 36, 59, 78, 80, 85, 112, 116, 122, 183, 208, 210, 275, 276, 286, 289, 295, 304, 315, 330, 382, 486, 496, 508], "ζ = 1/4*": [48, 66, 78, 79, 82, 95, 102, 117, 139, 189, 194, 211, 266, 270, 283, 285, 295, 306, 317, 332, 383, 492, 496, 508], "ζ = 3/8*": [59, 74, 78, 78, 80, 89, 103, 108, 143, 197, 205, 210, 256, 275, 277, 282, 298, 306, 320, 323, 384, 494, 497, 510], "ζ = 1/2": [58, 71, 74, 75, 78, 86, 103, 104, 144, 199, 209, 216, 252, 276, 279, 283, 296, 309, 312, 321, 385, 493, 499, 513]}, "(0, 0, ζ)": {"ζ = 0": [0, 0, 0, 77, 77, 85, 115, 116, 116, 183, 209, 209, 283, 283, 285, 289, 290, 294, 316, 331, 382, 484, 484, 524], "ζ = 1/4*": [24, 24, 42, 77, 78, 84, 115, 115, 115, 184, 211, 211, 281, 281, 284, 289, 290, 294, 316, 328, 382, 485, 485, 524], "ζ = 1/2*": [46, 46, 78, 79, 79, 80, 112, 112, 113, 186, 215, 215, 279, 279, 283, 289, 289, 292, 317, 322, 381, 487, 487, 525], "ζ = 3/4*": [62, 62, 75, 80, 80, 100, 109, 109, 115, 189, 218, 218, 277, 277, 282, 287, 288, 288, 317, 317, 380, 489, 489, 526], "ζ = 1": [69, 69, 73, 80, 80, 103, 106, 106, 120, 191, 219, 219, 276, 276, 282, 284, 288, 288, 316, 318, 380, 490, 490, 526]}}, "density_of_states": {"bin_width_cm-1": 40, "percent_of_modes": [0, 15, 18, 5, 5, 7, 11, 19, 3, 4, 0, 0, 12, 0]}, "mean_frequency_cm-1": 235, "mean_frequency_by_element_cm-1": {"Cu": 116, "Mn": 154, "Si": 378, "S": 280}, "debye_temperature_of_the_mean_frequency_K": 452, "widest_gap_cm-1": 98, "branch_groups": [{"branches": 9, "range_cm-1": [0, 149], "kinetic_energy_percent": {"Cu": 55, "Mn": 23, "S": 19}}, {"branches": 3, "range_cm-1": [180, 219], "kinetic_energy_percent": {"S": 48, "Si": 24, "Cu": 19}}, {"branches": 8, "range_cm-1": [252, 333], "kinetic_energy_percent": {"S": 84}}, {"branches": 1, "range_cm-1": [380, 386], "kinetic_energy_percent": {"S": 98}}, {"branches": 3, "range_cm-1": [484, 526], "kinetic_energy_percent": {"Si": 61, "S": 39}}], "zero_point_energy_meV_per_atom": 43.8, "vibrational_free_energy_meV_per_atom": {"50 K": 43, "100 K": 40, "200 K": 25, "298 K": 0, "600 K": -117, "1000 K": -331}, "vibrational_entropy_J_per_K_mol_atoms": {"50 K": 3.1, "100 K": 9.3, "200 K": 20.2, "298 K": 28.5, "600 K": 44.7, "1000 K": 57.2}, "isochoric_heat_capacity_J_per_K_mol_atoms": {"50 K": 5.9, "100 K": 12.2, "200 K": 19.2, "298 K": 21.9, "600 K": 24.1, "1000 K": 24.6}, "isochoric_specific_heat_at_298_K_J_per_g_K": 0.517, "mean_on_site_force_constant_N_per_m": {"Cu": 66, "Mn": 102, "Si": 278, "S": 171}, "rms_displacement_along_one_axis_at_298_K_Å": {"Cu": 0.123, "Mn": 0.113, "Si": 0.085, "S": 0.094}, "rms_displacement_along_one_axis_at_0_K_Å": {"Cu": 0.053, "Mn": 0.052, "Si": 0.048, "S": 0.05}, "rms_displacement_by_axis_at_298_K_Å": {"Cu": {"c": 0.125, "perpendicular to c": 0.122}, "Mn": {"c": 0.127, "perpendicular to c": 0.105}, "Si": {"c": 0.084, "perpendicular to c": 0.085}, "S": {"c": 0.094, "perpendicular to c": 0.094}}}, "ground_state": {"method": "r²SCAN", "program": "dft", "energy_above_hull_meV_per_atom": 0, "magnetic_order": "antiferromagnetic"}, "notes_on_the_results": {"notes": ["The zone's boundary is listed only where a wave doubles the cell. The softest mode there has 78% of its kinetic energy on Cu and 22% on S, and moves the atoms mostly perpendicular to c. Cu moves furthest.", "The forces are those of its calculated antiferromagnetic order at 0 K.", "The remaining notes are on the crystal's structure and ground state.", "Without a U, the gap in r²SCAN of a compound with moments on an open d shell can be several times too narrow."]}, "run_times": {"this_property": ["r²SCAN single point, 114 runs (spin-polarised): from 15 s (16 atoms, 96 k-points) to 99 s (32 atoms, 48 k-points) on 16 vCPUs (AMD EPYC), summing to 88 min.", "PBEsol+U single point (16 atoms, 50 k-points, spin-polarised): 22 s on 4 vCPUs (AMD EPYC).", "PBEsol+U single point (16 atoms, 144 k-points, spin-polarised): 17 s on 16 vCPUs (AMD EPYC).", "PBEsol+U relaxation (16 atoms, 50 k-points, spin-polarised, 5 steps): 14 s on 16 vCPUs (AMD EPYC).", "PBEsol+U single point with band energies, 2 runs (16 atoms, 144 k-points, spin-polarised): 17 s (bands at 5 k-points) and 51 s (bands at 77 k-points) on 16 vCPUs (AMD EPYC).", "PBEsol+U DFPT permittivity and Born charges with their ground state (16 atoms, 64 k-points, further k-points of its own for the field's response, spin-polarised): 89 s on 16 vCPUs (AMD EPYC).", "phonopy, phonon spectrum and thermal properties from given force constants (8 atoms): 3 s on 4 vCPUs (AMD EPYC).", "phonopy, phonon density of states from given force constants (8 atoms): 2 s on 4 vCPUs (AMD EPYC).", "phonopy, phonon dispersion from given force constants (8 atoms): 2 s on 4 vCPUs (AMD EPYC).", "Together these used 24 vCPU-hours."]}}